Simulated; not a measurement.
{"formula": "Y2CuN", "space_group": "Cmcm", "property": "optical response and colour of a metal", "method": {"name": "r²SCAN", "program": "dft", "known_error": "In our tests on 21 metals, its reflectance near 633 nm missed the measured one by 4 percentage points in the median, but by 19 to 28 in copper, TiN and AuAl₂, and in an earlier test by 38 in VN."}, "notes": ["The spectrum is that of independent particles, without local fields or spin–orbit coupling. The free electrons' damping isn't calculated, but taken as 0.1 eV. The transitions between bands are smeared by 0.1 eV, and their lifetimes, which would smooth peaks and dips, are left out.", "A reflectance is a flat surface's at normal incidence, and the colour is that of its mirror reflection in daylight. They and ε are means over polarisations. The film is free-standing and has that mean ε, and the sunlight is AM1.5G. The sphere is far smaller than the wavelength, and a value for a range is a mean over photon energy. The dip is the lowest clear local minimum from 390 to 750 nm, and its place is only rough.", "r²SCAN puts the filled d bands of Cu too high, so any transitions from them begin too low, in a true metal by some tenths of an eV. These are the figures of the magnetic order that is given, and can change much with that order. The plasma energy and colour can be far off if the moments are false.", "The lowest plasmon is taken as the first energy at which ε₁ rises through zero with an ε₂ under 2, or under 5 if that zero is sharp. The strongest peak of energy loss can lie far higher. Over 8 eV ε₁ often grazes zero, so the plasmon can be many eV wide, and another zero could have counted. Its energy hasn't been tested against measurement."], "caution": "The crystal's structure or ground state is in some doubt; see the notes after the results.", "values": {"unscreened_plasma_energy_of_free_electrons_eV": 2.49, "least_unscreened_plasma_energy_over_polarisations_eV": 1.72, "polarisation_of_plasmon_and_onset": "along c", "lowest_plasmon_eV": 13.0, "interband_onset_eV": null, "reflectance_percent": {"450 nm": 41, "550 nm": 36, "633 nm": 37, "650 nm": 38}, "permittivity_at_633_nm": {"ε1": 4.0, "ε2": 9.0}, "dip_in_reflectance": {"wavelength_nm": 580, "reflectance_percent": 35}, "interband_ε2": {"0.5 eV": 21, "0.75 eV": 23, "1 eV": 21, "1.25 eV": 17, "1.5 eV": 14, "2 eV": 8.8, "3 eV": 8.6, "5 eV": 6.6}, "colour_CIELAB": {"L*": 67, "a*": 2, "b*": -5, "C*": 5}, "sunlight_absorbed_by_an_opaque_piece_percent": 57, "daylight_through_a_10_nm_film_percent": 42, "width_of_hyperbolic_range_eV": 0.0, "absorption_of_a_small_sphere_in_water_um2_per_um3": {"400 to 700 nm": 18, "700 to 1350 nm": 7.5}, "mean_interband_ε2_from_800_to_2500_nm": 19}, "structure": {"cell": {"a": 3.509, "b": 16.967, "c": 4.822}, "sites": [["Y", "4c", 0, 0.0911, 0.25], ["Y", "4c", 0, 0.2939, 0.25], ["Cu", "4c", 0, 0.4639, 0.25], ["N", "4c", 0, 0.698, 0.25]], "relaxed_in": "r²SCAN", "starting_structure": "a guess, made by putting other elements into a known structure and scaling its cell"}, "ground_state": {"method": "r²SCAN", "program": "dft", "energy_above_hull_meV_per_atom": 112, "magnetic_order": "ferromagnetic", "kind_of_order_is_decided_in_this_method": false}, "notes_on_the_results": {"notes": ["The free electrons' plasma energy is 2.49 eV (2.6 along a, 1.7 along b and 3.0 along c). The plasmon is given for light polarised along c, where the crystal conducts best. That polarisation's ε₁ first rises through zero at 0.71 eV, but with an ε₂ of 13 that is too damped to count as a plasmon. The lowest zero that is sharp, or has little loss, is the plasmon at 13.00 eV.", "Up to 8 eV, the mean ε₂ of the transitions between bands has local peaks of 23 at 0.7 eV and 13 at 2.6 eV. For light polarised along c, the ε₂ of the transitions between bands is already over 1 at 0.3 eV, the lowest energy that is looked at, so no onset is given. A clear window, in which it stays under 1 just above the plasmon, is looked for only where the plasmon lies under 5 eV.", "At 633 nm, by axis, ε is −0.51 + 7.4i along a, 4.3 + 10i along b and 8.2 + 9.1i along c. Depending on the polarisation, it reflects 39% along a, 37% along b and 35% along c, a contrast of 4 points.", "The absorption of a small sphere of it in water has no strong, clear peak between 0.5 and 5 eV, but rises to 55 μm² per μm³ by 5 eV. The sphere's plasmon needs ε₁ near −3.5 and a small ε₂.", "From 7.10 eV to 8 eV, the highest that is looked at, ε₁ is negative for one polarisation and positive for another, and that is the widest of several such stretches. But to count as hyperbolic it has to be larger in size than ε₂ in both, and no such range is 0.05 eV wide. Within that stretch it comes nearest at 7.59 eV, where ε is −1.1 + 4.6i along a, 0.43 + 4.7i along b and 1.3 + 5.7i along c.", "The remaining notes are on the crystal's structure and ground state.", "The magnetic order is undecided, since the lowest states are too close to rank with confidence. DFT often gives a metal weak moments that the real one lacks, so this one's may not be real."]}, "run_times": {"this_property": ["r²SCAN single point with independent-particle optics (8 atoms, 640 k-points, 320-point k-mesh for the optics, 110 bands, k·p interpolation between the k-points, spin-polarised): 54 s on 16 vCPUs (AMD EPYC)."]}}